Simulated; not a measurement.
{"formula": "Ag2Ga13", "space_group": "R-3m", "property": "Bader charges", "method": {"name": "r²SCAN, with Bader's analysis of the density", "program": "our DFT code", "known_error": "In our tests on over 100 crystals, our DFT code's and VASP's mean charges of an element differed by 0.01 e in the median, and by about 0.3 e at most, in perchlorates, where our DFT code's match a calculation with all the electrons."}, "notes": ["Sites are numbered by element in the order of the structure's list, and are given only where an element's atoms differ by 0.05 e or more.", "A Bader charge is not an oxidation state: in a salt it's usually smaller, and in an alloy it also counts how the atoms share the space.", "Our own script averages the atoms' charges, and gives any maximum of the density on a bond between two like atoms of a non-metal or metalloid to those atoms.", "Electrons between the atoms, as in an electride, count as an atom's unless the density has a maximum there."], "structure": {"cell": {"a": 7.58, "c": 17.38}, "sites": [["Ag", "6c", 0, 0, 0.2598], ["Ga", "3a", 0, 0, 0], ["Ga", "18h", 0.1204, 0.8796, 0.3968], ["Ga", "18h", 0.1251, 0.8749, 0.1308]], "relaxed_in": "r²SCAN", "starting_structure": "a calculated one from the Alexandria database"}, "values": {"mean_charges_e": {"Ag": -0.08, "Ga": 0.01}, "charges_of_unlike_sites_e": {"Ga1": 0.09, "Ga2": 0.02, "Ga3": -0.01}, "mean_basin_volumes_Å3": {"Ag": 20.2, "Ga": 19.1}}, "ground_state": {"method": "r²SCAN", "program": "our DFT code", "energy_above_hull_meV_per_atom": 111, "magnetic_order": "none"}, "run_times": {"this_property": ["Our DFT code, r²SCAN single point with Bader charges (15 atoms, 7×7×7 k-mesh): 10 s on 16 vCPUs (Intel Xeon)."]}}